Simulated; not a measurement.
{"formula": "Cu2Ga2TeS3", "space_group": "C2", "property": "Bader charges", "method": {"name": "r²SCAN, with Bader's analysis of the density", "program": "our DFT code", "known_error": "In our tests on over 100 crystals, our DFT code's and VASP's mean charges of an element differed by 0.01 e in the median, and by about 0.3 e at most, in perchlorates, where our DFT code's match a calculation with all the electrons."}, "notes": ["A Bader charge is not an oxidation state: in a salt it's usually smaller, and in an alloy it also counts how the atoms share the space.", "Our own script averages the atoms' charges, and gives any maximum of the density on a bond between two like atoms of a non-metal or metalloid to those atoms.", "The values leave out spin–orbit coupling.", "The remaining notes are on the crystal's structure and ground state.", "r²SCAN puts Cu's and Ag's filled d levels too high, so such a compound's gap is typically 0.6 to 1.1 eV too narrow, and can close."], "structure": {"cell": {"a": 12.142, "b": 5.482, "c": 5.513, "beta": 116.33}, "sites": [["Cu", "4c", 0.1382, 0, 0.8627], ["Ga", "4c", 0.1302, 0.5418, 0.3959], ["Te", "2a", 0, 0.2591, 0], ["S", "2b", 0, 0.7797, 0.5], ["S", "4c", 0.2499, 0.277, 0.746]], "relaxed_in": "r²SCAN", "starting_structure": "a calculated one from the Open Quantum Materials Database"}, "values": {"mean_charges_e": {"Cu": 0.46, "Ga": 1.13, "Te": -0.46, "S": -0.91}, "mean_basin_volumes_Å3": {"Cu": 14.5, "Ga": 13.8, "Te": 33.7, "S": 24.7}}, "ground_state": {"method": "r²SCAN", "program": "our DFT code", "energy_above_hull_meV_per_atom": 42, "magnetic_order": "none"}, "run_times": {"this_property": ["Our DFT code, r²SCAN single point with Bader charges (8 atoms, 245 k-points): 37 s on 4 vCPUs (Intel Xeon)."]}}